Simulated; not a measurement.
{"formula": "CsInSnCl6", "space_group": "P312", "property": "electric field gradients and quadrupole couplings", "method": {"name": "r²SCAN+rVV10", "program": "dft", "known_error": "In our tests on 74 crystals, 83 quadrupole couplings of various elements lay typically 10% from the measured ones, and within 25% four times in five, though small ones can be far off."}, "notes": ["The gradients are for atoms at rest. Vzz is the tensor's principal value of largest size. A coupling is the size of eQVzz/h, for the isotope's tabulated quadrupole moment Q (Stone, IAEA, INDC(NDS)-0833, 2021).", "Spin–orbit coupling is left out, which can move the gradients at and beside In and Sn. In our tests it moved some heavy elements' by next to nothing, and Bi's in Bi₂Se₃ by over half.", "The remaining notes are on the crystal's structure and ground state.", "The gap of a halide in r²SCAN+rVV10 is typically 25 to 35% too narrow, by our tests."], "caution": "Some of these results are doubtful; see the notes after them.", "structure": {"cell": {"a": 7.057, "c": 7.396}, "sites": [["Cs", "1a", 0, 0, 0], ["In", "1d", "1/3", "2/3", 0.5], ["Sn", "1f", "2/3", "1/3", 0.5], ["Cl", "6l", 0.033, 0.3869, 0.299]], "relaxed_in": "r²SCAN+rVV10", "starting_structure": "a calculated one from the Alexandria database"}, "values": {"sites": {"Cs": {"Vzz_1e21_V_per_m2": -3.98, "asymmetry": 0.0, "isotope": "133Cs", "quadrupole_coupling_size_MHz": 0.33, "highest_NQR_line_MHz": 0.071}, "In": {"Vzz_1e21_V_per_m2": -0.38, "asymmetry": 0.0, "isotope": "115In", "quadrupole_coupling_size_MHz": 7.09, "highest_NQR_line_MHz": 1.18}, "Sn": {"Vzz_1e21_V_per_m2": 2.26, "asymmetry": 0.0}, "Cl": {"Vzz_1e21_V_per_m2": 9.62, "asymmetry": 0.8, "Vzz_axis": "towards a neighbouring In", "isotope": "35Cl", "quadrupole_coupling_size_MHz": 19.0, "highest_NQR_line_MHz": 10.5}}}, "ground_state": {"method": "r²SCAN+rVV10", "program": "dft", "energy_above_hull_meV_per_atom": 67, "magnetic_order": "none"}, "notes_on_the_results": {"notes": ["By Löwdin's projections, Cl's p orbital along the axis of Vzz holds 1.70 electrons, and the two across it 1.87 each on average. These counts move charge from anions to cations, so they compare only between sites with like neighbours, and to about 0.03 electron. In our tests an imbalance of under 0.2 electron followed the gradient poorly.", "Where the asymmetry is near 1, Vzz's sign and axis say little."]}, "run_times": {"this_property": ["r²SCAN+rVV10 single point with electric field gradients (9 atoms, 150 k-points): 30 s on 4 vCPUs (Intel Xeon).", "r²SCAN+rVV10 single point (9 atoms, 150 k-points): 39 s on 4 vCPUs (Intel Xeon).", "Together these used 4.6 vCPU-minutes."]}}